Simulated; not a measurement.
{"formula": "C9H12F9OP", "space_group": "R3c", "property": "effective masses", "method": {"name": "r²SCAN+rVV10 without spin–orbit coupling or phonons, as the bare bands' conductivity masses, averaged over each edge's carriers at 300 K", "program": "The DFT code and BoltzTraP2 26.3.1"}, "notes": ["A carrier's mass is the harmonic mean over directions.", "The distance to the next band is the least at one k-point, among the states within 0.1 eV of the edge.", "Values are capped at 50 mₑ. A heavier mass is only rough, and the interpolation's noise can make it far too light.", "Coordinates of k are in the reciprocal axes of the conventional cell.", "The remaining notes are on the crystal's structure and ground state.", "In a crystal of molecules, the gap in r²SCAN+rVV10 was typically 35 to 45% narrower than by G₀W₀ in our tests."], "caution": "Some of these results are doubtful; see the notes after them.", "values": {"electron_mass_mₑ": 1.2, "electron_masses_by_direction_mₑ": {"in the ab plane": 1.4, "along c": 0.96}, "electron_density_of_states_mass_mₑ": 1.3, "effective_density_of_conduction_states_at_300_K_per_cm3": 3.5e+19, "conduction_bottom_at": "Γ", "distance_to_the_next_conduction_band_eV": 0.72, "hole_mass_mₑ": 5.8, "hole_masses_by_direction_mₑ": {"in the ab plane": "over 50", "along c": 1.9}, "hole_density_of_states_mass_mₑ": 18, "effective_density_of_valence_states_at_300_K_per_cm3": 1.9e+21, "valence_top_at": "zone-boundary point k = (0.5, 0.5, 0)", "distance_to_the_next_valence_band_eV": 0.0}, "structure": {"cell": {"a": 14.804, "c": 9.759}, "sites": [["C", "18b", 0.0058, 0.115, 0], ["C", "18b", 0.0244, 0.447, 0.6531], ["C", "18b", 0.0844, 0.2138, 0.9253], ["H", "18b", 0.024, 0.1162, 0.1087], ["H", "18b", 0.0624, 0.2257, 0.4305], ["H", "18b", 0.0642, 0.2113, 0.8172], ["H", "18b", 0.1777, 0.0721, 0.993], ["P", "6a", 0, 0, 0.4269], ["O", "6a", 0, 0, 0.2737], ["F", "18b", 0.0125, 0.4622, 0.7871], ["F", "18b", 0.0263, 0.3569, 0.6462], ["F", "18b", 0.1606, 0.3971, 0.9227]], "relaxed_in": "r²SCAN+rVV10", "starting_structure": "a measured one from the Crystallography Open Database"}, "ground_state": {"method": "r²SCAN+rVV10", "program": "dft", "energy_above_hull_meV_per_atom": 212, "magnetic_order": "none"}, "notes_on_the_results": {"notes": ["The valence band comes within 0.02 eV of its top at Γ too.", "Holes, whose edge lies at the zone-boundary point k = (0.5, 0.5, 0): 1200 mₑ in the ab plane and 1.95 along c, with a harmonic mean of 5.85. Their band comes within 0.02 eV of that edge at Γ, where the gap counts as direct. Their density-of-states mass, with all bands and valleys, is 17.6 mₑ. At the edge's own wavevector, the next band lies 0.01 eV lower. Among the states within 0.1 eV of the edge, that vertical distance falls to zero.", "The remaining notes are on the crystal's structure and ground state.", "The crystal's relaxation moved far from the starting structure.", "Its volume ends 10% smaller than in the measured structure from which it began. The calculation leaves out thermal and zero-point expansion."], "on_the_method": {"known_error": "We have no test on crystals of molecules or on bands as narrow as its holes', whose masses depend strongly on the functional, and whose real carriers often hop as small polarons."}}, "run_times": {"this_property": ["r²SCAN+rVV10 single point with band energies, 6 runs (64 atoms, 3×3×3 k-mesh): from 14 s (bands at 19 k-points) to 3.5 min (bands at 320 k-points) on 16 vCPUs, summing to 11 min.", "BoltzTraP2, band interpolation and Boltzmann transport (64 atoms, 6 bands, 286 irreducible k-points): 3 s on 4 vCPUs (AMD EPYC).", "Together these used 3.0 vCPU-hours."]}}